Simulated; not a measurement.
{"formula": "LiSn2As2", "space_group": "R-3m", "property": "sound speeds, the Debye temperature, and rough estimates of the thermal conductivity", "method": {"name": "Christoffel's equation for sound, starting from the crystal as relaxed in LAK", "program": "VASP 6.6.1", "in_general": "The elastic constants, from strained cells in the ground state's own method, give the speeds and the Debye temperature. Cahill's model gives the conductivity of a glass, and Slack's formula a rough one for the crystal, with no scattering calculated and the anharmonicity guessed from Poisson's ratio. In our test on 51 measured crystals, with r²SCAN's elastic constants, Slack's was typically off by a factor of 2.6, either way. The ground state's own program gives the stresses. Our own scripts fit the elastic constants to them, and apply the published formulas.", "caveats": ["The real crystal has Sn in place of some of this Li. This is the ideal LiSn₂As₂."]}, "values": {"longitudinal_sound_speed_of_a_polycrystal_in_km/s": null, "shear_sound_speed_of_a_polycrystal_in_km/s": null, "Debye_mean_of_the_sound_speeds_in_km/s": null, "highest_sound_speed_in_any_direction_in_km/s": null, "lowest_sound_speed_in_any_direction_in_km/s": null, "acoustic_impedance_of_a_polycrystal_in_MRayl": null, "Debye_temperature_from_the_elastic_constants_in_K": null, "least_lattice_thermal_conductivity_at_300_K_by_Cahill's_model_in_W/(m_K)": null, "lattice_thermal_conductivity_at_300_K_by_Slack's_formula_in_W/(m_K)": null}, "structure": {"cell": {"a": 4.077, "c": 27.154}, "sites": [["Li", "3a", 0, 0, 0], ["Sn", "6c", 0, 0, 0.2175], ["As", "6c", 0, 0, 0.3985]], "relaxed_in": "LAK", "starting_structure": "a calculated one, made by putting other elements into a structure from the Materials Project or the Crystallography Open Database and relaxing it with the learned potential PET-OMat"}, "notes_on_the_results": {"notes": ["Sound, from the elastic constants by VASP's LAK: not settled. The different strains' stresses disagree too much to give reliable elastic constants."]}, "run_times": {"this_calculation": ["The learned potential PET-OMat, finite-difference Hessian to precondition DFT's relaxation, 4 runs (5 atoms): 9 s each on 4 vCPUs (AMD EPYC), summing to 36 s.", "VASP, LAK relaxation in a fixed cell for the elastic constants, 4 runs (5 atoms, 17×17×17 k-mesh): from 44 min (4 steps) to 1.9 h (7 steps) on 32 vCPUs (AMD EPYC), summing to 5.5 h.", "VASP, LAK single point for the elastic constants (5 atoms, 17×17×17 k-mesh): 13 min on 16 vCPUs (Intel Xeon).", "Together these used 181 vCPU-hours."]}}